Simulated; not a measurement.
{"formula": "Mn3O5(OH)", "space_group": "Cm", "property": "refractive index and optical absorption", "method": {"name": "r²SCAN+U by independent particles, moved to HSE06's gap, without excitons, local fields, phonons or spin–orbit coupling", "program": "dft", "known_error": "We have no test on magnets, and in our tests on 54 other crystals with direct gaps over 1.2 eV, it missed the refractive index measured below the gap by 3% on average."}, "notes": ["The onsets share the error of HSE06's gap. In our tests on 44 magnetic insulators of 3d metals, HSE06 missed the measured gap, mostly an edge of absorption, by 0.7 eV on average, and was usually too wide.", "Coordinates of k are in the reciprocal axes of the conventional cell.", "The remaining notes are on the crystal's structure and ground state.", "In our tests on oxides, the gap in r²SCAN with a U missed measured ones by 0.5 eV on average, and was about as often too wide as too narrow.", "r²SCAN+U can choose the wrong magnetic order, or give one to a crystal that really has none."], "caution": "Some of these results are doubtful; see the notes after them.", "structure": {"cell": {"a": 14.408, "b": 2.873, "c": 4.488, "beta": 93.67}, "sites": [["Mn", "2a", 0, 0, 0], ["Mn", "2a", 0.3076, 0, 0.0398], ["Mn", "2a", 0.6538, 0, 0.5016], ["O", "2a", 0.1026, 0, 0.6941], ["O", "2a", 0.2125, 0, 0.3024], ["O", "2a", 0.421, 0, 0.8356], ["O", "2a", 0.5565, 0, 0.2171], ["O", "2a", 0.7621, 0, 0.8041], ["O", "2a", 0.8667, 0, 0.2729], ["H", "2a", 0.8539, 0, 0.4847]], "relaxed_in": "r²SCAN+U (U = 1.7 eV on Mn)", "starting_structure": "a calculated one from the Materials Project"}, "values": {"refractive_index_at_long_wavelengths": 2.54, "electronic_permittivity": 6.45, "refractive_index_at_589_nm": 2.83, "refractive_index_at_589_nm_by_polarisation": {"at 34° from c": 2.6, "along b": 2.8, "at 30° from a": 3.07}, "birefringence_at_long_wavelengths": 0.209, "birefringence_at_589_nm": 0.47, "abbe_number": null, "onset_of_direct_absorption_at_1_per_μm_eV": 2.43, "onset_above_band_gap_eV": 0.23, "onset_of_direct_absorption_at_10_per_μm_eV": 2.6, "direct_absorption_at_589_nm_per_μm": 0, "efficiency_of_an_ideal_solar_cell_0.5_μm_thick_by_direct_absorption_percent": 12.5}, "ground_state": {"method": "r²SCAN+U", "program": "dft", "energy_above_hull_meV_per_atom": 17, "magnetic_order": "ferrimagnetic"}, "notes_on_the_results": {"notes": ["Every transition is moved up by 1.22 eV, which makes the least direct gap 2.40 eV, as in HSE06. The band gap in HSE06 is 2.19 eV, and without phonons nothing is absorbed between the two.", "The transition across r²SCAN+U's least direct gap, at a point near k = (0.67, 0.37, 0.33), is weak: its Kane energy 2|p|²/m is 0.03 eV, as a mean over polarisations. The first transition at that point whose mean Kane energy is 1 eV or more lies 2.79 eV higher.", "The polarisations' onsets lie close together: their spread, from where one reaches 1 per μm to where all do, is 0.03 eV.", "Up to 9 eV, the mean ε₂, smoothed by 0.1 eV, has peaks of 4.6 at 2.8 eV and 7.7 at 4.7 eV.", "The mean index rises by 0.5583 from 656 to 486 nm, for an Abbe number of 3.3, which doesn't count, since the crystal absorbs at or near those wavelengths.", "Sunlight (AM1.5G) offers 10.7 mA/cm² above the band gap of 2.19 eV, of which a film 500 nm thick on a mirror, with no reflection at its front, absorbs 7.2 by direct transitions. With only the radiative loss of a perfect absorber with that gap, a film's efficiency would be 12.5%. That is as uncertain as the absorption near the edge.", "The shift exceeds the gap that it corrects, so the strength of the absorption near the edge is uncertain. Where that absorption is strong, the index is uncertain too, even at long wavelengths. In a magnet one shift for all transitions is crude, and those within an ion's own shell, which colour many such crystals, are missing."]}, "run_times": {"this_property": ["HSE06 single point with band energies (10 atoms, 100 k-points, bands at 10 k-points, spin-polarised): 30 s on 16 vCPUs (Intel Xeon).", "r²SCAN+U single point with independent-particle optics (10 atoms, 450 k-points, 225-point k-mesh for the optics, 82 bands, k·p interpolation between the k-points, spin-polarised): 47 s on 16 vCPUs (Intel Xeon).", "r²SCAN+U single point with independent-particle optics (10 atoms, 450 k-points, 1 k-point for the optics, 28 empty bands, spin-polarised): 48 s on 16 vCPUs (Intel Xeon).", "Together these used 33 vCPU-minutes."]}}